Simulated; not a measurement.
{"formula": "ThPtGa", "space_group": "P-62m", "property": "relaxed structure and formation energy", "method": {"name": "r²SCAN", "program": "our DFT code", "known_error": "On alloys and other crystals with few anions or none in our tests, it missed measured formation enthalpies by 0.05 eV per atom and volumes by 1.5% on average. Its competing phases and elements may have used one too. Put on one zero, their energies agreed within 0.13 meV per atom in nine of ten, but about one magnetic run in fifty ended in another state."}, "notes": ["A learned potential took the relaxation's first steps, and DFT finished it. No distortion of lower symmetry was looked for, except any that an order of spins or orbitals brings, so the crystal may be unstable against one.", "The values with spin–orbit coupling rest on a further run, with no atom moved. All the others leave it out. In our tests on ThN and ThTe, the coupling raised the formation energy by 0.01 eV per atom in our DFT code, but by 0.06 and 0.03 in VASP.", "The hull is built from a list of measured and predicted phases of these elements, in the same method. Most of those were relaxed by a learned potential and then loosely by DFT, which in a few left the potential's cell as it was.", "In our tests the cohesive energies of 22 transition metals missed by 0.4 eV per atom on average, and a compound carries its elements' errors in proportion.", "In our tests the cohesive energies of Th to Cm missed by up to 1 eV per atom.", "The states at the Fermi level are averaged over about 0.1 eV.", "A label such as Pt1 counts that element's sites, in the structure's order.", "The formation energy is relative to fcc Th, fcc Pt and α-Ga.", "Thorium has no stable isotope, so this crystal is radioactive."], "caution": "Some of these results are doubtful; see the notes after them.", "values": {"formation_energy_eV_per_atom": -1.136, "energy_above_hull_meV_per_atom": 0, "cohesive_energy_eV_per_atom": 5.96, "band_gap_eV": 0.0, "states_at_fermi_level_per_eV_per_atom": 0.35, "unenhanced_sommerfeld_coefficient_mJ_per_K2_per_mol_of_atoms": 0.81, "density_g_per_cm3": 12.94, "volume_Å3_per_atom": 21.25, "magnetic_order": "none", "formation_energy_with_spin_orbit_eV_per_atom": -1.141, "band_gap_with_spin_orbit_eV": 0.0, "states_at_fermi_level_with_spin_orbit_per_eV_per_atom": 0.32, "dimensions_of_bonding": 3, "is_polar": false, "nearest_neighbours_Å": {"Pt–Ga": 2.7, "Th–Pt": 3.01}, "neighbours": {"Th": "5 Pt (4 at 3.01 and 1 at 3.05 Å), 6 Ga (2 at 3.26 and 4 at 3.35 Å) and 4 Th at 3.83 Å", "Pt1": "6 Ga at 2.70 Å and 3 Th at 3.05 Å", "Pt2": "3 Ga at 2.86 Å and 6 Th at 3.01 Å", "Ga": "4 Pt (2 at 2.70 and 2 at 2.86 Å), 2 Ga at 3.04 Å and 6 Th (2 at 3.26 and 4 at 3.35 Å)"}, "lowest_mixture_of_other_formulas": [{"formula": "Th3Pt4Ga4", "space_group": "Immm", "share_of_atoms": 0.611, "formation_energy_eV_per_atom": -1.112, "structure_is_by_analogy": true}, {"formula": "ThPt", "space_group": "Cmcm", "share_of_atoms": 0.222, "formation_energy_eV_per_atom": -1.308, "structure_is_from": "the Materials Project"}, {"formula": "ThGa2", "space_group": "I4_1/amd", "share_of_atoms": 0.167, "formation_energy_eV_per_atom": -0.741, "structure_is_from": "the Materials Project"}], "energy_above_that_mixture_meV_per_atom": -42}, "structure": {"cell": {"a": 7.347, "c": 4.092}, "sites": [["Th", "3f", 0.4146, 0, 0], ["Pt", "1a", 0, 0, 0], ["Pt", "2d", "1/3", "2/3", 0.5], ["Ga", "3g", 0.7609, 0, 0.5]], "relaxed_in": "r²SCAN", "before_relaxation": {"source": "a calculated one from the Materials Project", "space_group": "P-62m", "cell": {"a": 7.336, "c": 4.104}, "sites": [["Th", "3f", 0.415, 0, 0], ["Pt", "1a", 0, 0, 0], ["Pt", "2d", "1/3", "2/3", 0.5], ["Ga", "3g", 0.7606, 0, 0.5]]}}, "notes_on_the_results": {"notes": ["Learned potentials relaxed some other structures of this formula and put them higher, and DFT didn't calculate them, so one may still be lower. The nearest is in space group Pnma, and is estimated to lie about 15 meV per atom higher.", "The relaxed crystal is itself among the listed phases, one from the Materials Project, and the Materials Project or the COD lists a sample in its space group.", "No lower state came from starting with parallel spins."]}, "run_times": {"relaxation_and_ground_state": ["Our DFT code, r²SCAN single point, 5 runs (9 atoms): from 13 s (225 k-points, light settings) to 30 s (588 k-points) on 4 vCPUs (AMD EPYC), summing to 1.9 min.", "Our DFT code, r²SCAN relaxation (9 atoms, 225 k-points, 5 steps): 30 s on 4 vCPUs (AMD EPYC).", "Our DFT code, r²SCAN single point with band energies (9 atoms, 270 k-points, bands at 120 k-points): 19 s on 16 vCPUs (AMD EPYC).", "Our DFT code, r²SCAN single point with density of states (9 atoms, 112 k-points, 896-point k-mesh for the density of states): 23 s on 4 vCPUs (AMD EPYC).", "Our DFT code, r²SCAN+SOC single point with density of states (9 atoms, 112 k-points, 896-point k-mesh for the density of states): 36 s on 16 vCPUs (AMD EPYC).", "Together these used 26 vCPU-minutes."]}}